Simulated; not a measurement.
{"formula": "C17H14O3", "space_group": "P-1", "property": "relaxed structure and formation energy", "method": {"name": "r²SCAN+rVV10", "program": "dft", "known_error": "On molecular and organic crystals with hydrogen in our tests, none with a Hubbard U, it put 14 formation energies 0.1 eV per atom below their measured enthalpies, and made volumes 5% too small, on average. Its competing phases and elements may have used any of our builds. Put on one zero, their energies agreed within 0.13 meV per atom in nine of ten, but about one magnetic run in fifty ended in another state."}, "notes": ["The hull is built from a list of measured and predicted phases of these elements, in the same method. Most of those were relaxed by a learned potential and then loosely by DFT, which in a few left the potential's cell as it was.", "The formation energy leaves out zero-point energy, which matters with so much hydrogen.", "The cohesive energy is relative to free atoms, and not to free molecules.", "An organic compound can lie far above the hull and still keep, since its bonds change only over high barriers.", "The groups are judged by their atoms' distances, and leave out bonds to metals.", "A label such as C1 counts that element's sites, in the structure's order.", "The formation energy is relative to graphite, H₂ molecules and O₂ molecules.", "Our list of phases has no other structure of this formula, so none was compared.", "In a crystal of molecules, the gap in r²SCAN+rVV10 was typically 35 to 45% narrower than by G₀W₀ in our tests."], "values": {"formation_energy_eV_per_atom": -0.131, "energy_above_hull_meV_per_atom": 227, "cohesive_energy_eV_per_atom": 5.2, "band_gap_eV": 2.18, "gap_is_direct": false, "least_direct_gap_eV": 2.24, "density_g_per_cm3": 1.44, "volume_Å3_per_atom": 9.01, "magnetic_order": "none", "covalent_groups_of_non_metals_per_formula_unit": {"C17H14O3": 1}, "dimensions_of_bonding": 0, "is_polar": false, "nearest_neighbours_Å": {"C–H": 1.08, "C–O": 1.23, "C–C": 1.35}, "neighbours": {"C1, C2, C3, C4, C6, C8, C9, C12 and C13": "1 H at 1.08 to 1.09 Å and 2 C at 1.35 to 1.45 Å (C–C–C 120 to 128°)", "C5, C11 and C16": "3 C at 1.35 to 1.50 Å", "C7, C10 and C15": "1 O at 1.23 to 1.36 Å and 2 C at 1.38 to 1.48 Å", "C14": "3 H at 1.09 Å and 1 O at 1.42 Å", "C17": "2 H at 1.09 and 1.10 Å (109° apart), 1 O at 1.45 Å and 1 C at 1.50 Å (O–C–C 111°)", "H1, H2, H3, H4, H5, H6, H7, H8, H9, H10, H11, H12, H13 and H14": "1 C at 1.08 to 1.10 Å", "O1 and O2": "2 C at 1.36 to 1.45 Å (114 to 116° apart)", "O3": "1 C at 1.23 Å"}, "lowest_mixture_of_other_formulas": [{"formula": "C", "share_of_atoms": 0.441}, {"formula": "CH4", "space_group": "I-43m", "share_of_atoms": 0.294, "formation_energy_eV_per_atom": -0.258, "structure_is_from": "the Materials Project"}, {"formula": "H2O", "space_group": "R-3", "share_of_atoms": 0.265, "formation_energy_eV_per_atom": -1.067, "structure_is_from": "the Materials Project"}], "energy_above_that_mixture_meV_per_atom": 227}, "structure": {"cell": {"a": 7.125, "b": 8.054, "c": 11.453, "alpha": 95.76, "beta": 104.02, "gamma": 103.15}, "sites": [["C", "2i", -0.0069, 0.4595, 0.2042], ["C", "2i", 0.0196, 0.275, 0.5034], ["C", "2i", 0.0232, 0.1012, 0.7029], ["C", "2i", 0.0214, 0.2624, 0.0399], ["C", "2i", 0.1021, 0.4169, 0.1241], ["C", "2i", 0.1571, 0.8499, 0.959], ["C", "2i", 0.15, 0.9312, 0.3918], ["C", "2i", 0.1521, 0.8403, 0.4902], ["C", "2i", 0.1891, 0.6513, 0.7981], ["C", "2i", 0.1982, 0.2992, 0.5944], ["C", "2i", 0.199, 0.2169, 0.6965], ["C", "2i", 0.2632, 0.8074, 0.8781], ["C", "2i", 0.293, 0.5284, 0.1231], ["C", "2i", 0.3196, 0.1535, 0.3059], ["C", "2i", 0.3766, 0.2693, 0.8027], ["C", "2i", 0.4421, 0.6224, 0.2197], ["C", "2i", 0.4501, 0.624, 0.3515], ["H", "2i", 0.0192, 0.343, 0.4265], ["H", "2i", 0.0305, 0.0392, 0.7828], ["H", "2i", 0.0477, 0.5826, 0.265], ["H", "2i", 0.1039, 0.2314, 0.9762], ["H", "2i", 0.2153, 0.972, 0.0208], ["H", "2i", 0.1957, 0.2144, 0.2977], ["H", "2i", 0.2735, 0.6147, 0.7373], ["H", "2i", 0.2902, 0.8667, 0.5626], ["H", "2i", 0.3034, 0.0779, 0.2174], ["H", "2i", 0.3218, 0.5338, 0.0342], ["H", "2i", 0.3316, 0.5239, 0.3666], ["H", "2i", 0.4039, 0.8953, 0.8796], ["H", "2i", 0.4612, 0.253, 0.3338], ["H", "2i", 0.4447, 0.7502, 0.3946], ["O", "2i", 0.325, 0.0482, 0.3983], ["O", "2i", 0.3651, 0.408, 0.5814], ["O", "2i", 0.3704, 0.2308, 0.9032]], "relaxed_in": "r²SCAN+rVV10", "before_relaxation": {"source": "a measured one from the Crystallography Open Database", "space_group": "P-1", "cell": {"a": 7.268, "b": 8.315, "c": 11.8, "alpha": 95.96, "beta": 103.83, "gamma": 104.04}, "sites": [["C", "2i", 0.0032, 0.4588, 0.2063], ["C", "2i", 0.0167, 0.265, 0.5087], ["C", "2i", 0.0211, 0.1047, 0.7046], ["C", "2i", 0.0332, 0.2715, 0.0476], ["C", "2i", 0.112, 0.421, 0.1298], ["C", "2i", 0.1433, 0.8382, 0.9538], ["C", "2i", 0.15, 0.9286, 0.3863], ["C", "2i", 0.1514, 0.8458, 0.483], ["C", "2i", 0.1764, 0.6503, 0.7981], ["C", "2i", 0.1919, 0.295, 0.5979], ["C", "2i", 0.1934, 0.2178, 0.6968], ["C", "2i", 0.2491, 0.7994, 0.8775], ["C", "2i", 0.3017, 0.5339, 0.1299], ["C", "2i", 0.3268, 0.1358, 0.2989], ["C", "2i", 0.3719, 0.2679, 0.7989], ["C", "2i", 0.4502, 0.6229, 0.2231], ["C", "2i", 0.4607, 0.6208, 0.3517], ["H", "2i", 0.0138, 0.32, 0.4438], ["H", "2i", 0.0219, 0.0524, 0.7706], ["H", "2i", 0.052, 0.5584, 0.261], ["H", "2i", 0.1005, 0.2458, 0.9934], ["H", "2i", 0.1916, 0.9394, 0.0069], ["H", "2i", 0.2195, 0.1861, 0.2896], ["H", "2i", 0.2484, 0.6229, 0.7473], ["H", "2i", 0.2679, 0.8659, 0.5429], ["H", "2i", 0.3124, 0.0644, 0.2261], ["H", "2i", 0.325, 0.5435, 0.0546], ["H", "2i", 0.3514, 0.5319, 0.3584], ["H", "2i", 0.3689, 0.8735, 0.8795], ["H", "2i", 0.4493, 0.2225, 0.3186], ["H", "2i", 0.4491, 0.7271, 0.3874], ["O", "2i", 0.3254, 0.0399, 0.3899], ["O", "2i", 0.3559, 0.406, 0.5853], ["O", "2i", 0.369, 0.2264, 0.8947]]}}, "measured": ["Measured at 298 K: a = 7.268 Å, b = 8.315 Å, c = 11.800 Å, α = 95.96°, β = 103.83° and γ = 104.04° (Augustine et al., Acta Crystallographica E, 2008; COD 2219849). The relaxed volume is 7.5% smaller. In the measured cell, the relaxed fractional coordinates put every atom but H within 0.19 Å of its measured place, and every H within 0.35 Å. A measured place of H is often rough, above all where it was found with X-rays, which hardly see H and put it too near the atom that it is bonded to."], "notes_on_the_results": {"notes": ["DFT reaches this structure both by itself and after a learned potential has taken the relaxation's first steps. No distortion of lower symmetry was looked for, except any that an order of spins or orbitals brings, so the crystal may be unstable against one.", "Its volume ends 7% smaller than in the measured structure from which it began. The calculation leaves out thermal and zero-point expansion.", "The strongest bonds, judged by their lengths, form separate C₁₇H₁₄O₃ groups, and the shortest contact between those is H–H at 2.21 Å. Between atoms other than H it is O–O at 3.22 Å.", "No moments survive from a start with parallel spins.", "The band gap is indirect, from the zone-boundary point k = (0.5, −0.5, 0) to the zone-boundary point k = (0.5, 0, 0). The least direct gap lies at a point near k = (0.42, 0.24, −0.15). Here k is in the reciprocal axes of the conventional cell."]}, "run_times": {"relaxation_and_ground_state": ["The learned potential PET-MAD, first guess at the structure, which DFT may not use (68 atoms): 37 s on 4 vCPUs (AMD EPYC).", "r²SCAN+rVV10 single point, 2 runs (68 atoms, 18 k-points, spin-polarised): 9 to 32 s each on 16 vCPUs.", "r²SCAN+rVV10 relaxation, 3 runs (68 atoms): from 33 s (72 k-points, 2 steps) to 42 s (18 k-points, 13 steps) on 16 vCPUs (Intel Xeon), summing to 1.9 min.", "r²SCAN+rVV10 single point with band energies, 3 runs (68 atoms, 18 k-points): from 19 s (bands at 15 k-points) to 35 s (bands at 67 k-points) on 16 vCPUs (Intel Xeon), summing to 87 s.", "Together these used 67 vCPU-minutes."]}}